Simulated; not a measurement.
{"formula": "Li2MgNiF6", "space_group": "R3", "property": "relaxed structure and formation energy", "method": {"name": "r²SCAN+U (U = 2.4 eV on Ni)", "program": "dft", "known_error": "On oxides and halides with a U in our tests, it missed measured formation enthalpies by 0.03 eV per atom and volumes by 1% on average. Its competing phases and elements may have used any of our builds. Put on one zero, their energies agreed within 0.13 meV per atom in nine of ten, but about one magnetic run in fifty ended in another state."}, "notes": ["A learned potential took the relaxation's first steps, and DFT finished it. No distortion of lower symmetry was looked for, except any that an order of spins or orbitals brings, so the crystal may be unstable against one.", "The hull is built from a list of measured and predicted phases of these elements, in the same method. Most of those were relaxed by a learned potential and then loosely by DFT, which in a few left the potential's cell as it was.", "The energies of the metals with a U, and of O₂, F₂ and Cl₂, each have a shift that is fitted to measured formation enthalpies.", "In our tests on fluorides of Cr and Co, the method favoured the metal's higher valence by about 0.2 eV per metal atom, which bears on the energy above the hull.", "A label such as Li1 counts that element's sites, in the structure's order.", "The formation energy is relative to bcc Li, hcp Mg, Ni's fitted energy and F₂'s fitted energy.", "Our list of phases has no other structure of this formula, so none was compared.", "In our tests on five chlorides and bromides, the gap in r²SCAN with a U was up to 1.5 eV too narrow. We have tested no fluoride, whose gap may be several eV too narrow.", "r²SCAN+U can choose the wrong magnetic order, or give one to a crystal that really has none."], "caution": "Some of these results are doubtful; see the notes after them.", "structure": {"cell": {"a": 5.018, "c": 13.703}, "sites": [["Li", "3a", 0, 0, 0], ["Li", "3a", 0, 0, 0.4983], ["Mg", "3a", 0, 0, 0.2054], ["Ni", "3a", 0, 0, 0.7037], ["F", "9b", 0.0258, 0.6756, 0.2771], ["F", "9b", 0.0295, 0.3559, 0.7783]], "relaxed_in": "r²SCAN+U (U = 2.4 eV on Ni)", "before_relaxation": {"source": "a calculated one from the Alexandria database", "space_group": "R3", "cell": {"a": 5.1, "c": 13.887}, "sites": [["Li", "3a", 0, 0, 0], ["Li", "3a", 0, 0, 0.4983], ["Mg", "3a", 0, 0, 0.2053], ["Ni", "3a", 0, 0, 0.7037], ["F", "9b", 0.029, 0.6783, 0.277], ["F", "9b", 0.0322, 0.3552, 0.778]]}}, "values": {"formation_energy_eV_per_atom": -3.107, "energy_above_hull_meV_per_atom": 13, "band_gap_eV": 5.49, "gap_is_direct": true, "least_direct_gap_eV": 5.49, "density_g_per_cm3": 3.52, "volume_Å3_per_atom": 9.96, "magnetic_order": "ferromagnetic", "kind_of_order_is_decided_in_this_method": false, "net_moment_μB_per_formula_unit": 2.0, "dimensions_of_bonding": 3, "is_polar": true, "nearest_neighbours_Å": {"Li–F": 1.91, "Mg–F": 1.96, "Ni–F": 2.0}, "neighbours": {"Li1": "6 F (3 at 1.92 and 3 at 2.17 Å) [LiF₆ octahedron, uneven bonds, angles 76 to 105°]", "Li2": "6 F (3 at 1.91 and 3 at 2.19 Å) [LiF₆ octahedron, uneven bonds, angles 76 to 106°]", "Mg": "6 F (3 at 1.96 and 3 at 2.01 Å) [MgF₆ octahedron, angles 83 to 97°]", "Ni": "6 F (3 at 2.00 and 3 at 2.02 Å) [NiF₆ octahedron, angles 84 to 96°]", "F1": "2 Li at 1.92 and 2.19 Å, 1 Mg at 1.96 Å and 1 Ni at 2.02 Å", "F2": "2 Li at 1.91 and 2.17 Å, 1 Ni at 2.00 Å and 1 Mg at 2.01 Å"}, "shortest_distances_of_other_pairs_Å": {"Li–Mg": 2.81, "Li–Ni": 2.81, "Li–Li": 3.67, "Mg–Ni": 3.67}, "lowest_mixture_of_other_formulas": [{"formula": "LiF", "space_group": "Fm-3m", "share_of_atoms": 0.4, "formation_energy_eV_per_atom": -3.182, "structure_is_from": "the Materials Project"}, {"formula": "MgF2", "space_group": "P4_2/mnm", "share_of_atoms": 0.3, "formation_energy_eV_per_atom": -3.849, "structure_is_from": "the Materials Project"}, {"formula": "NiF2", "space_group": "P4_2/mnm", "share_of_atoms": 0.3, "formation_energy_eV_per_atom": -2.309, "structure_is_from": "the Materials Project"}], "energy_above_that_mixture_meV_per_atom": 13}, "notes_on_the_results": {"notes": ["Another state ties with parallel spins, which are shown by convention.", "The lowest orders that were compared lie within 1 meV per magnetic atom of each other, so in this method the crystal would order only below about 10 K, if at all, unless other pairs of spins couple more strongly.", "Through its 6 F, Li1 shares a face with 1 Mg, edges with 3 Ni, and corners with 6 Li (Li–F–Li 128°) and 3 Mg. Through its 6 F, Li2 shares a face with 1 Ni, edges with 3 Mg, and corners with 6 Li (Li–F–Li 128°) and 3 Ni. Through its 6 F, Mg shares a face with 1 Li, edges with 3 Li, and corners with 3 Li and 6 Ni. Through its 6 F, Ni shares a face with 1 Li, edges with 3 Li, and corners with 3 Li and 6 Mg.", "The magnetic order is undecided, since the lowest states are too close to rank with confidence.", "The gap depends on the order: in r²SCAN+U and on the same k-points, another state, with opposed spins and no net moment, has a gap that is 0.10 eV wider.", "Occupations of the d shells' natural orbitals, out of 1 for each spin, with U = 2.4 eV on Ni: Ni, majority 1.00 × 5 and minority 1.00 × 3, 0.10 × 2.", "The band gap is direct, at the zone-boundary point k = (0, 0.5, 1). Both edges of the gap belong to the minority spin. Here k is in the reciprocal axes of the conventional cell."]}, "run_times": {"relaxation_and_ground_state": ["The learned potential PET-OMat, first guess at the structure, which DFT may not use (10 atoms): 10 s on 4 vCPUs (AMD EPYC).", "r²SCAN+U single point, 6 runs: from 9 s (10 atoms, 98 k-points, light settings) to 30 s (10 atoms, 98 k-points, spin-polarised) on 4 vCPUs (Intel Xeon), summing to 95 s.", "r²SCAN+U single point, 5 runs (spin-polarised): from 5 s (10 atoms, 432 k-points) to 23 s (20 atoms, 256 k-points) on 16 vCPUs, summing to 62 s.", "r²SCAN+U relaxation (10 atoms, 98 k-points, spin-polarised, 5 steps): 18 s on 16 vCPUs (Intel Xeon).", "r²SCAN+U single point with band energies, 2 runs (10 atoms, 8×8×8 k-mesh, spin-polarised): 11 s (bands at 7 k-points) and 15 s (bands at 90 k-points) on 16 vCPUs (Intel Xeon).", "Together these used 35 vCPU-minutes."]}}